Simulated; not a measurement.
{"formula": "FeZr3F15", "space_group": "R-3c", "property": "band gap", "method": {"name": "HSE06, without phonons or spin–orbit coupling", "program": "dft", "known_error": "In our tests on 44 magnetic insulators of 3d metals, HSE06 missed the measured gap, mostly an edge of absorption, by 0.7 eV on average, and was usually too wide."}, "notes": ["The least direct gap is taken within one spin.", "Excitations within a partly filled d shell can absorb light far below this gap.", "Coordinates of k are in the reciprocal axes of the conventional cell.", "The remaining notes are on the crystal's structure and ground state.", "r²SCAN+U can choose the wrong magnetic order, or give one to a crystal that really has none."], "caution": "The crystal's structure or ground state is in some doubt; see the notes after the results.", "structure": {"cell": {"a": 11.95, "c": 11.059}, "sites": [["Fe", "6a", 0, 0, 0.25], ["Zr", "18e", 0.432, 0, 0.25], ["F", "18e", 0.7077, 0, 0.25], ["F", "36f", 0.0579, 0.4808, 0.6227], ["F", "36f", 0.0734, 0.155, 0.1486]], "relaxed_in": "r²SCAN+U (U = 2.5 eV on Fe)", "starting_structure": "a guess, made by putting other elements into another crystal's structure, and relaxing or resizing it with learned potentials"}, "values": {"band_gap_eV": 5.51, "gap_type": "between opposite spins", "valence_top_at": "zone-boundary point k = (0.5, 0.5, 0)", "conduction_bottom_at": "zone-boundary point k = (0.5, 0.5, 0)", "least_direct_gap_eV": 5.86, "least_direct_gap_at": "zone-boundary point k = (0.5, 0.5, 0)", "sizes_of_the_largest_moments_within_atomic_spheres_μB": {"Fe": 4.17}}, "ground_state": {"method": "r²SCAN+U", "program": "dft", "energy_above_hull_meV_per_atom": 5, "band_gap_eV": 4.17, "magnetic_order": "ferromagnetic", "kind_of_order_is_decided_in_this_method": false}, "notes_on_the_results": {"notes": ["The valence top is in the majority spin, and the conduction bottom in the other.", "The remaining notes are on the crystal's structure and ground state.", "The magnetic order is undecided, since the lowest states are too close to rank with confidence."]}, "run_times": {"this_property": ["HSE06 single point with band energies (38 atoms, 3×3×3 k-mesh, bands at 4 k-points, spin-polarised): 75 s on 32 vCPUs (AMD EPYC)."]}}